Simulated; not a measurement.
{"formula": "C12H15ClN2O2S", "space_group": "P-1", "property": "relaxed structure and formation energy", "method": {"name": "r²SCAN+rVV10", "program": "dft", "known_error": "On molecular and organic crystals with hydrogen in our tests, none with a Hubbard U, it put 14 formation energies 0.1 eV per atom below their measured enthalpies, and made volumes 5% too small, on average. Its competing phases and elements may have used any of our builds. Put on one zero, their energies agreed within 0.13 meV per atom in nine of ten, but about one magnetic run in fifty ended in another state."}, "notes": ["The hull is built from a list of measured and predicted phases of these elements, in the same method. Most of those were relaxed by a learned potential and then loosely by DFT, which in a few left the potential's cell as it was.", "The formation energy leaves out zero-point energy, which matters with so much hydrogen, and in our tests those of compounds rich in N–H bonds lay 0.06 to 0.19 eV per atom below their measured enthalpies.", "The cohesive energy is relative to free atoms, and not to free molecules.", "An organic compound can lie far above the hull and still keep, since its bonds change only over high barriers.", "The groups are judged by their atoms' distances, and leave out bonds to metals.", "A label such as C1 counts that element's sites, in the structure's order.", "The formation energy is relative to graphite, H₂ molecules, O₂ molecules, N₂ molecules, orthorhombic S₈ and Cl₂ molecules.", "Our list of phases has no other structure of this formula, so none was compared.", "In a crystal of molecules, the gap in r²SCAN+rVV10 was typically 35 to 45% narrower than by G₀W₀ in our tests."], "structure": {"cell": {"a": 7.117, "b": 8.579, "c": 11.458, "alpha": 70.01, "beta": 78.21, "gamma": 71.57}, "sites": [["C", "2i", 0.0453, 0.262, 0.2478], ["C", "2i", 0.1339, 0.2387, 0.4551], ["C", "2i", 0.138, 0.158, 0.3673], ["C", "2i", 0.212, 0.14, 0.5668], ["C", "2i", 0.2203, -0.0188, 0.3928], ["C", "2i", 0.2409, 0.7195, 0.0641], ["C", "2i", 0.2387, 0.896, 0.973], ["C", "2i", 0.2929, 0.9633, 0.5944], ["C", "2i", 0.2958, 0.8847, 0.506], ["C", "2i", 0.3771, 0.5668, 0.3413], ["C", "2i", 0.4185, 0.2906, 0.967], ["C", "2i", 0.4638, 0.5064, 0.2265], ["H", "2i", 0.066, 0.3758, 0.4355], ["H", "2i", 0.1238, 0.7258, 0.1418], ["H", "2i", 0.1414, 0.931, 0.9009], ["H", "2i", 0.1353, 0.291, 0.0284], ["H", "2i", 0.1618, 0.4482, 0.8796], ["H", "2i", 0.2009, 0.9941, 0.0207], ["H", "2i", 0.222, 0.6332, 0.0181], ["H", "2i", 0.2199, 0.9215, 0.3236], ["H", "2i", 0.2195, 0.6355, 0.337], ["H", "2i", 0.3519, 0.8893, 0.6828], ["H", "2i", 0.3546, 0.7464, 0.527], ["H", "2i", 0.3895, 0.4154, 0.2213], ["H", "2i", 0.3773, 0.5579, 0.7708], ["H", "2i", 0.3877, 0.4568, 0.4255], ["H", "2i", 0.4577, 0.6511, 0.3491], ["O", "2i", 0.0261, 0.5786, 0.7686], ["O", "2i", 0.0455, 0.1837, 0.1723], ["N", "2i", 0.228, 0.3457, 0.9537], ["N", "2i", 0.4363, 0.6506, 0.1116], ["S", "2i", 0.4944, 0.8762, 0.9003], ["Cl", "2i", 0.2041, 0.2424, 0.6765]], "relaxed_in": "r²SCAN+rVV10", "before_relaxation": {"source": "a measured one from the Crystallography Open Database", "space_group": "P-1", "cell": {"a": 7.338, "b": 8.799, "c": 11.707, "alpha": 70.73, "beta": 80.27, "gamma": 71.53}, "sites": [["C", "2i", 0.0367, 0.272, 0.2403], ["C", "2i", 0.1164, 0.2453, 0.4475], ["C", "2i", 0.1263, 0.1699, 0.3595], ["C", "2i", 0.1949, 0.1499, 0.5564], ["C", "2i", 0.2154, 0.0004, 0.3822], ["C", "2i", 0.2384, 0.7374, 0.0666], ["C", "2i", 0.239, 0.8967, 0.9701], ["C", "2i", 0.2829, 0.9816, 0.5798], ["C", "2i", 0.2921, 0.9073, 0.4918], ["C", "2i", 0.4029, 0.5639, 0.33], ["C", "2i", 0.4292, 0.2906, 0.9685], ["C", "2i", 0.4633, 0.5131, 0.2191], ["H", "2i", 0.0571, 0.3595, 0.4335], ["H", "2i", 0.1472, 0.7595, 0.1336], ["H", "2i", 0.1511, 0.9184, 0.9096], ["H", "2i", 0.165, 0.311, 0.0133], ["H", "2i", 0.19, 0.432, 0.8976], ["H", "2i", 0.1996, 0.9898, 0.0043], ["H", "2i", 0.201, 0.6635, 0.0351], ["H", "2i", 0.2237, 0.9488, 0.323], ["H", "2i", 0.2683, 0.6232, 0.3303], ["H", "2i", 0.3353, 0.9188, 0.6537], ["H", "2i", 0.3509, 0.7928, 0.5065], ["H", "2i", 0.3912, 0.4388, 0.2173], ["H", "2i", 0.4012, 0.5486, 0.78], ["H", "2i", 0.4251, 0.4662, 0.3995], ["H", "2i", 0.4758, 0.6357, 0.333], ["O", "2i", 0.046, 0.5771, 0.7716], ["O", "2i", 0.0531, 0.2002, 0.1621], ["N", "2i", 0.2451, 0.3509, 0.9569], ["N", "2i", 0.4326, 0.6591, 0.108], ["S", "2i", 0.4837, 0.8716, 0.9026], ["Cl", "2i", 0.1812, 0.2473, 0.6666]]}}, "values": {"formation_energy_eV_per_atom": -0.222, "energy_above_hull_meV_per_atom": 194, "cohesive_energy_eV_per_atom": 4.68, "band_gap_eV": 3.89, "gap_is_direct": false, "least_direct_gap_eV": 3.92, "density_g_per_cm3": 1.54, "volume_Å3_per_atom": 9.4, "magnetic_order": "none", "covalent_groups_of_non_metals_per_formula_unit": {"C7H4ClO2": 1, "C5H11N2S": 1}, "dimensions_of_bonding": 0, "is_polar": false, "nearest_neighbours_Å": {"H–N": 1.04, "C–H": 1.08, "C–O": 1.26, "C–N": 1.31, "C–C": 1.38, "C–Cl": 1.75, "C–S": 1.76}, "neighbours": {"C1": "2 O at 1.26 Å (125° apart) and 1 C at 1.51 Å", "C2, C5, C8 and C9": "1 H at 1.08 Å and 2 C at 1.38 to 1.39 Å (C–C–C 118 to 121°)", "C3": "3 C (2 at 1.39 and 1 at 1.51 Å)", "C4": "2 C at 1.38 and 1.39 Å (122° apart) and 1 Cl at 1.75 Å", "C6 and C12": "2 H at 1.09 to 1.10 Å (108° apart), 1 N at 1.46 to 1.47 Å and 1 C at 1.51 to 1.52 Å (N–C–C 106 to 111°)", "C7": "2 H at 1.09 Å (112° apart), 1 C at 1.51 Å and 1 S at 1.82 Å (C–C–S 105°)", "C10": "3 H at 1.09 Å and 1 C at 1.52 Å", "C11": "2 N at 1.31 and 1.33 Å (127° apart) and 1 S at 1.76 Å", "H1, H2, H3, H6, H7, H8, H9, H10, H11, H12, H13, H14 and H15": "1 C at 1.08 to 1.10 Å", "H4 and H5": "1 N at 1.04 to 1.05 Å, facing 1 O at 1.63 to 1.70 Å (N–H···O 163 to 167°)", "O1 and O2": "1 C at 1.26 Å", "N1": "2 H at 1.04 and 1.05 Å (118° apart) and 1 C at 1.31 Å", "N2": "3 C (1 at 1.33, 1 at 1.46 and 1 at 1.47 Å)", "S": "2 C at 1.76 and 1.82 Å (90° apart)", "Cl": "1 C at 1.75 Å"}, "lowest_mixture_of_other_formulas": [{"formula": "C", "share_of_atoms": 0.341}, {"formula": "H2O", "space_group": "R-3", "share_of_atoms": 0.182, "formation_energy_eV_per_atom": -1.067, "structure_is_from": "the Materials Project"}, {"formula": "NH4Cl", "space_group": "P-43m", "share_of_atoms": 0.182, "formation_energy_eV_per_atom": -0.706, "structure_is_from": "the Materials Project"}, {"formula": "(NH4)2S", "space_group": "Fm-3m", "share_of_atoms": 0.125, "formation_energy_eV_per_atom": -0.377, "structure_is_from": "OQMD"}, {"formula": "CH4", "space_group": "I-43m", "share_of_atoms": 0.114, "formation_energy_eV_per_atom": -0.258, "structure_is_from": "the Materials Project"}, {"formula": "(NH4)2S5", "space_group": "P2_1/c", "share_of_atoms": 0.057, "formation_energy_eV_per_atom": -0.3, "structure_is_from": "the Materials Project"}], "energy_above_that_mixture_meV_per_atom": 194}, "measured": ["Measured at an unlisted temperature: a = 7.338 Å, b = 8.799 Å, c = 11.707 Å, α = 70.73°, β = 80.27° and γ = 71.53° (Hizam and Yamin, Acta Crystallographica E, 2015; COD 2240615). The relaxed volume is 8.1% smaller. In the measured cell, the relaxed fractional coordinates put every atom but H within 0.22 Å of its measured place, and every H within 0.40 Å. A measured place of H is often rough, above all where it was found with X-rays, which hardly see H and put it too near the atom that it is bonded to."], "notes_on_the_results": {"notes": ["DFT reaches this structure both by itself and after a learned potential has taken the relaxation's first steps. No distortion of lower symmetry was looked for, except any that an order of spins or orbitals brings, so the crystal may be unstable against one.", "Its volume ends 8% smaller than in the measured structure from which it began. The calculation leaves out thermal and zero-point expansion.", "The strongest bonds, judged by their lengths, form separate C₅H₁₁N₂S and C₇H₄O₂Cl groups, and the shortest contact between those is H–O at 1.63 Å. Between atoms other than H it is O–N at 2.66 Å.", "No moments survive from a start with parallel spins.", "The band gap is indirect, from the zone-boundary point k = (0.5, 0, 0) to the zone-boundary point k = (0.5, 0, 0.5). At their nearest, the two edges' k-points lie 0.29 Å⁻¹ apart. The least direct gap lies at a point near k = (0.49, 0.07, −0.22). Here k is in the reciprocal axes of the conventional cell."]}, "run_times": {"relaxation_and_ground_state": ["The learned potential PET-MAD, first guess at the structure, which DFT may not use (66 atoms): 58 s on 4 vCPUs (AMD EPYC).", "r²SCAN+rVV10 single point, 2 runs (66 atoms, 18 k-points, spin-polarised): 10 to 18 s each on 16 vCPUs (AMD EPYC).", "r²SCAN+rVV10 relaxation, 3 runs (66 atoms): from 21 s (72 k-points, 2 steps) to 41 s (18 k-points, 15 steps) on 16 vCPUs (AMD EPYC), summing to 88 s.", "r²SCAN+rVV10 single point with band energies, 3 runs (66 atoms, 18 k-points): from 17 s (bands at 54 k-points) to 23 s (bands at 94 k-points) on 16 vCPUs (AMD EPYC), summing to 60 s.", "Together these used 51 vCPU-minutes."]}}